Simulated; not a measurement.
{"formula": "Zn4Se3S", "space_group": "P-43m", "property": "point defect", "of": {"defect": "N on Se's site"}, "method": {"name": "r²SCAN supercell at one k-point, searched from several starting structures in PBEsol, corrected for its size, and set against HSE06's band edges, with the energies of the states that are stable or nearly so from a larger supercell of 96 atoms", "program": "VASP 6.6.1, with our DFT code for the band edges and the permittivity, and pydefect 0.10.1 for the correction", "known_error": "Twenty-four acceptors' levels were 0.26 eV from measured ones on average, and mostly too deep; formation energies were 0.5 eV off for Schottky and Frenkel pairs, nearly all in halides, and a like calculation of neutral oxygen vacancies was 0.8 eV off; those tests had no larger supercell, with which 21 acceptors' error fell from 0.22 to 0.16 eV."}, "notes": ["N₂ is taken as no richer than at 1000 K and 1 bar, and all else is at 0 K.", "The remaining notes are on the crystal's structure and ground state.", "The gap in r²SCAN is typically 20 to 30% too narrow, by our tests."], "caution": "Some of these results are doubtful; see the notes after them.", "values": {"host_band_gap_eV": 2.58, "stable_charges": [0, -1], "transition_levels": [{"charges": "0/-1", "above_valence_band_eV": 0.12, "below_conduction_band_eV": 2.46, "kind": "shallow acceptor"}], "formation_energy_with_fermi_level_at_valence_band_top_eV": {"+1": 3.29, "0": 2.81, "-1": 2.93}, "formation_energy_with_fermi_level_in_mid_gap_eV": 1.64, "growth_for_these_energies": {"favours_the_defect": "most", "chemical_potentials_from_elements_at_0_K_eV": {"N": -1.03, "Se": -1.7}, "in_equilibrium_with": ["the phases into which the crystal would decompose, in its place", "N₂ gas at 1000 K and 1 bar", "elemental Zn", "solid ZnS from the Materials Project"]}}, "structure": {"cell": {"a": 5.597}, "sites": [["Zn", "4e", 0.2436, 0.2436, 0.2436], ["Se", "3c", 0, 0.5, 0.5], ["S", "1a", 0, 0, 0]], "relaxed_in": "r²SCAN", "starting_structure": "an ordered model of a disordered alloy, made by putting other elements into a structure from the Materials Project or the Crystallography Open Database and relaxing it with the learned potential PET-OMat"}, "ground_state": {"method": "r²SCAN", "program": "our DFT code", "energy_above_hull_meV_per_atom": 7, "magnetic_order": "none"}, "notes_on_the_results": {"notes": ["Charges from +3 to −1 were calculated, in a supercell of 48 atoms whose images lie 9.7 Å apart. There, at one mean-value k-point, away from Γ, VASP relaxed 20 defect structures with PBEsol, and then, with r²SCAN, the best at each charge that the defect held. A relaxation stops, often at its first step in the second functional, once it is predicted to gain under 4 meV more in the first or 8 meV in the second, and that gain is counted. One that runs out of steps may have up to 50 meV left. The size correction (after Kumagai and Oba) uses a static permittivity of 9.3.", "Aligned by the mean electrostatic potential, HSE06's valence-band top lies 0.36 eV below r²SCAN's, and its conduction-band bottom 0.21 eV above r²SCAN's, whose gap is 2.02 eV with the supercell's settings. Unless it is said below, a deep level stays put while those edges move, so its depth changes by that edge's shift.", "With r²SCAN, VASP also relaxed the states that are stable or nearly so in a larger supercell, of 96 atoms whose images lie 13.7 Å apart, and corrected them likewise. That changed their energies by +0.02 eV at 0 and +0.01 eV at −1. The results include those changes, while the structures and any other state's energy are the first cell's. Counting from the valence-band top, the first cell alone gave (0/−1) shallow, about 0.12 eV from the valence-band top by a hydrogen-like model.", "The level (0/−1) is shallow: no deeper state of its hole was found by a search that began in PBEsol, and a hydrogen-like model with a calculated band mass of 0.78 free-electron masses binds it by roughly 0.12 eV. No positive state was found to be stable in the gap (though the crossing (+1/−1) lies only 0.18 eV inside the valence band).", "At a charge of −1, it has 4 Zn at 1.97 Å, where Se had 4 Zn at 2.45 Å.", "At a charge of +1 it or the atoms near it can rearrange, but the best such structure that was found misses being stable by 0.48 eV where it comes nearest: it has 3 Zn at 2.02 Å and 1 Se at 2.02 Å, where Se had 4 Zn at 2.45 Å, and lies 1.1 Å off the site, and one Se atom has moved 0.9 Å towards the defect's site.", "These energies put the crystal 7 meV per atom above its competing phases of other formulas, which is within the functional's error, so it is taken as level with them, which narrows the chemical potentials' range or fixes them.", "At a charge of +3 and +1 at least one starting structure didn't settle, or rearranged the whole cell, and is left out.", "With the Fermi level at the valence-band top, the formation energy is 4.83 eV at a charge of +3 and 3.55 eV at +2. By these runs those charges are never stable, and in a larger cell the defect may not keep them.", "Only the nearest neighbours are listed, so longer bonds may be left out. HSE06 often makes so wide a gap too narrow, by a few tenths of an eV or, in the widest, by over 2 eV, so levels may lie further from one edge or both than is given, and one just inside the true gap may be missed. The edges' error also passes into the formation energies of charged states, and of those with a shallow or localised carrier."]}, "run_times": {"this_property": ["Our DFT code, r²SCAN single point (8 atoms, 54 k-points): 5 s on 4 vCPUs (AMD EPYC).", "Our DFT code, HSE06 single point (8 atoms, 54 k-points): 9 s on 16 vCPUs (AMD EPYC).", "Our DFT code, r²SCAN single point with band energies (8 atoms, 108 k-points, bands at 4 k-points): 7 s on 4 vCPUs (AMD EPYC).", "Our DFT code, r²SCAN DFPT Γ-point phonons, permittivity and Born charges with their ground state (8 atoms, 5×5×5 k-mesh, 5×5×5 k-mesh for the density and further k-points of its own for the field's response): 20 s on 16 vCPUs (AMD EPYC).", "pydefect, finite-size charge corrections, 24 runs: 2 to 3 s each on 4 vCPUs (AMD EPYC), summing to 56 s.", "Its runs, timed or not, include those on the perfect crystal, and any on an element, but not those behind its hull of competing phases."]}}